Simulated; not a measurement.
{"molecule": "AlCl2(dmp)", "what": "The cross section and rate for the ionisation of dichloro(3-dimethylaminopropyl)aluminium by electrons, with its polarisability, in the gas", "formula": "C5H12AlCl2N", "ligands": {"dmp": "3-dimethylaminopropyl"}, "about": "Each species is calculated as one molecule in vacuum, in its lowest form found. Molecules are chosen to fill series, and some have never been made.", "series": ["The ions of MCl2(dmp), in the gas", "The ions of AlCl2X, in the gas"], "method": {"structure": "The lowest form found of the neutral, a singlet, from starts that the learned potential OrbMol-v2 proposed. It was relaxed in ωB97X-D3(BJ), in PySCF.", "cross_section": "The binary-encounter-Bethe (BEB) model of Kim and Rudd (Phys. Rev. A 50, 3954), a formula with no fitted constant, on the binding and kinetic energies of Hartree–Fock orbitals from PySCF 2.15.1. Those are in def2-TZVP. The level with the largest share (98%) of the orbital that ωB97X-D3(BJ)'s ion lacks is moved to ωB97M-V's vertical ionisation energy, as is any that lies above that, and the others keep Hartree–Fock's energies, which are often too deep. The rates depend strongly on those levels, so they're rougher than the peak. It's the total over all the ions that a collision gives, but leaves out excitation followed by autoionisation. Orbitals of like energies are listed together. Atoms beyond Ne have that basis uncontracted, and SBKJC core potentials, after Huo and Kim (Chem. Phys. Lett. 319, 576). Ionisation from those cores is left out.", "on_G₀W₀'s_levels": "The same sum, on ωB97X-D3(BJ)'s orbitals in that basis, with their binding energies from PySCF's G₀W₀ (density-fitted, by analytic continuation), and with no level moved. Each estimates a band of the photoelectron spectrum, without spin–orbit coupling, though beyond about 20 eV a real band often breaks up into satellites. Levels that DFT puts deeper than 40 eV only keep DFT's energies, and are marked so. A level's make-up is Löwdin's, in the free atoms' orbitals.", "dipole_and_polarisability": "ωB97M-V without its VV10 term, in PySCF, with all electrons in x2c-TZVPPall and diffuse functions. The polarisability is the electronic part alone, from the dipole in small static fields."}, "checks_against_measurements": ["On 13 measured peak cross sections of main-group molecules (etchants, CO2 and halides of Si, Ga, Ge and Sn), BEB on Hartree–Fock's levels is off by a mean of 1.54 Å² (20.6%), and it misses the limits that were set beforehand (20% in values, 50% in their differences, and 85% of those with the right sign). Its mean signed error is -9.8%, and its largest is 3.71 Å². Its differences between related molecules are 38% off, and 10 of the 11 that are clearly not zero have the right sign. On those 13, BEB on G₀W₀'s levels is off by 22.7%, and misses the limits too. On 7 more (alcohols, oxides of nitrogen and C2H2), which are too few to judge, the two are off by 12.5% and 20.6%, or 16.1% and 19.5% with a rough value for SiMe4.", "The rates, and the cross sections away from the peak, aren't checked.", "On 240 measured photoelectron bands up to 20 eV, of 50 small closed-shell molecules with no metal (matched in order), G₀W₀ is off by a mean of 0.24 eV (1.6%) and at most 1.0 eV, which passes the limit of 3% that was set beforehand. On 58 measured first bands of closed shells, many with heavy atoms, G₀W₀ is off by a mean of 0.15 eV (1.3%) and at most 0.5 eV, which passes the limit of 3% that was set beforehand. Radicals' aren't checked.", "On 16 measured polarisabilities (of hydrides, halides, three metallocenes and OsO4), ωB97M-V is off by a mean of 0.31 Å³ (3.6%), which passes the limit of 6% that was set beforehand, as do its trends. It had no case like this one, so this counts as unchecked."], "vertical_ionisation_energy_eV": {"ωB97M-V": 9.51, "PBE0-D3(BJ)": 9.21, "r²SCAN-D4": 9.0, "B2GP-PLYP-D3(BJ)": 9.45, "CCSD(T)": 9.57}, "Hartree–Fock_orbitals_[binding_eV,kinetic_eV,electrons]": [[10.5, 29.7, 2, "moved to the ionisation energy"], [11.5, 23.9, 2], [11.7, 23.2, 2], [12.0, 25.9, 2], [12.3, 22.3, 2], [12.8, 27.6, 2], [12.9, 31.4, 2], [13.3, 26.0, 2], [13.5, 33.7, 2], [14.4, 35.4, 2], [14.7, 31.8, 2], [15.0, 23.3, 2], [15.2, 30.3, 2], [16.1, 27.9, 4], [17.0, 26.8, 2], [17.9, 32.7, 2], [18.8, 29.2, 2], [19.5, 27.4, 2], [21.7, 34.5, 2], [23.8, 36.5, 2], [25.8, 37.0, 2], [27.1, 36.5, 2], [28.5, 14.4, 4], [29.0, 36.0, 2], [35.2, 45.8, 2], [306.3, 435.9, 10], [425.5, 601.9, 2]], "BEB_cross_section_Å²": {"10 eV": 0.0754, "12 eV": 0.486, "15 eV": 2.7, "20 eV": 7.86, "30 eV": 15.5, "50 eV": 21.9, "70 eV": 23.3, "100 eV": 22.6, "200 eV": 17.7, "500 eV": 10.3, "1000 eV": 6.22}, "its_peak": {"eV": 74, "Å²": 23.3}, "BEB_rate_coefficient_for_Maxwellian_electrons_m³_per_s": {"kT = 2 eV": {"value": 4.2e-16, "with_the_methods'_highest_and_lowest_ionisation_energies": [4.1e-16, 4.9e-16]}, "kT = 3 eV": {"value": 3.8e-15, "with_the_methods'_highest_and_lowest_ionisation_energies": [3.8e-15, 4.2e-15]}, "kT = 5 eV": {"value": 2.8e-14, "with_the_methods'_highest_and_lowest_ionisation_energies": [2.7e-14, 2.9e-14]}, "kT = 10 eV": {"value": 1.5e-13, "with_the_methods'_highest_and_lowest_ionisation_energies": [1.5e-13, 1.6e-13]}}, "on_G₀W₀'s_levels": {"G₀W₀_levels_[binding_eV,kinetic_eV,electrons,make-up]": [[9.8, 30.5, 2, "57% C 2p, 21% Cl 3p"], [10.8, 24.2, 2, "96% Cl 3p"], [11.1, 23.5, 2, "97% Cl 3p"], [11.2, 27.5, 2, "77% Cl 3p"], [11.6, 22.7, 2, "74% Cl 3p"], [12.0, 29.6, 4, "40% Cl 3p"], [12.6, 25.9, 2, "45% Cl 3p, 26% C 2p"], [12.6, 34.3, 2, "72% C 2p"], [13.5, 35.8, 2, "53% C 2p"], [13.8, 32.4, 2, "53% C 2p, 31% H 1s"], [14.1, 23.2, 2, "43% Cl 3p, 23% C 2p"], [14.3, 30.7, 2, "56% C 2p, 37% H 1s"], [15.1, 28.5, 4, "61% C 2p, 32% H 1s"], [15.8, 27.2, 2, "63% C 2p, 29% H 1s"], [16.6, 33.8, 2, "48% C 2p, 22% N 2p"], [17.4, 29.9, 2, "53% C 2p, 22% H 1s"], [17.8, 27.5, 2, "45% C 2p, 26% N 2p"], [19.4, 35.3, 2, "31% H 1s, 29% C 2s"], [21.2, 37.1, 2, "30% C 2s, 29% H 1s"], [22.7, 38.1, 2, "46% C 2s, 26% H 1s"], [23.9, 15.5, 2, "82% Cl 3s"], [24.0, 37.1, 2, "44% C 2s, 28% H 1s"], [24.1, 13.9, 2, "83% Cl 3s"], [25.2, 36.9, 2, "56% C 2s, 20% H 1s"], [30.1, 46.5, 2, "43% N 2s, 24% C 2s"], [280.4, 435.5, 10, "99% C 1s", "DFT's"], [394.3, 601.4, 2, "100% N 1s", "DFT's"]], "BEB_cross_section_Å²": {"10 eV": 0.0339, "12 eV": 0.713, "15 eV": 3.7, "20 eV": 9.68, "30 eV": 18.2, "50 eV": 25.0, "70 eV": 26.1, "100 eV": 25.1, "200 eV": 19.5, "500 eV": 11.3, "1000 eV": 6.77}, "its_peak": {"eV": 70, "Å²": 26.1}, "BEB_rate_coefficient_for_Maxwellian_electrons_m³_per_s": {"kT = 2 eV": 5.5e-16, "kT = 3 eV": 4.9e-15, "kT = 5 eV": 3.4e-14, "kT = 10 eV": 1.8e-13}, "agreement": "Its first level, at 9.76 eV, is 3% above ωB97M-V's vertical ionisation energy. Its peak is 12% above that on Hartree–Fock's levels, and its rate at kT = 3 eV is 28% above theirs."}, "in_ωB97M-V": {"dipole_moment_D": 6.04, "mean_polarisability_Å³": 17.4}, "atoms_in_ωB97X-D3(BJ)_Å": "Al 0.000 0.000 0.000; Cl 0.478 -1.489 1.454; Cl 0.001 1.965 0.816; C 0.590 -0.408 -1.825; C -0.675 -0.910 -2.558; C -1.725 -1.403 -1.556; N -1.924 -0.393 -0.474; C -2.563 0.831 -1.005; C -2.743 -0.942 0.623; H 1.061 0.425 -2.369; H 1.342 -1.213 -1.772; H -1.111 -0.107 -3.174; H -0.465 -1.736 -3.257; H -1.365 -2.319 -1.061; H -2.697 -1.628 -2.029; H -1.901 1.324 -1.727; H -3.518 0.577 -1.495; H -2.741 1.530 -0.179; H -3.765 -1.159 0.267; H -2.789 -0.209 1.440; H -2.278 -1.859 1.004", "run_times": ["ωB97X-D3(BJ) relaxations of a neutral species, with its vibrations, and its single points in four functionals and with spin–orbit coupling, and its ions at that structure, its Hartree–Fock orbitals and its dipole in small fields, in PySCF (21 atoms): 1,347 s on 8 vCPUs (AMD EPYC).", "ωB97X-D3(BJ) single points of a neutral and its cation, with the neutral's Hartree–Fock orbitals and G0W0 levels, in PySCF (21 atoms): 151 s on 8 vCPUs (AMD EPYC)."]}